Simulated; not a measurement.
{"formula": "Rb2KNbOF5", "space_group": "I4mm", "property": "magnetic ground state among collinear orders", "method": {"name": "r²SCAN", "program": "dft", "known_error": "On insulators without a U in our tests, it told rightly whether a magnet has a net moment or is an antiferromagnet in 124 of 135, missed measured ordered moments by 0.4 μB on average, and gave an order to 9 of 22 that really have none. Its competing phases and elements may have used any of our builds. Put on one zero, their energies agreed within 0.13 meV per atom in nine of ten, but about one magnetic run in fifty ended in another state."}, "notes": ["The moments are spins alone, and a site's is that within a sphere whose radius is about 0.4 of its atom's shortest bond. That holds only a third to three quarters of a 4d or 5d ion's spin."], "caution": "Some of these results are doubtful; see the notes after them.", "values": {"magnetic_order": "ferromagnetic", "kind_of_order_is_decided_in_this_method": false, "net_moment_μB_per_formula_unit": 1.0, "magnetisation_T": 0.062, "site_moments_μB": {"Nb": 0.39, "O": -0.05}, "list_of_orders": [{"order": "spins opposed in half of the Nb–Nb pairs at 6.41 Å and all at 6.43 Å", "energy_meV_per_magnetic_atom": -0.2}, {"order": "spins opposed in half of the Nb–Nb pairs at 6.41 Å and half at 6.43 Å", "energy_meV_per_magnetic_atom": -0.1}, {"order": "spins opposed in all of the Nb–Nb pairs at 6.41 Å and none at 6.43 Å", "energy_meV_per_magnetic_atom": 0.0}, {"order": "parallel spins", "energy_meV_per_magnetic_atom": 0}]}, "structure": {"cell": {"a": 6.43, "c": 9.048}, "sites": [["Rb", "4b", 0, 0.5, 0], ["K", "2a", 0, 0, 0.2377], ["Nb", "2a", 0, 0, 0.7514], ["O", "2a", 0, 0, 0.9482], ["F", "2a", 0, 0, 0.516], ["F", "8c", 0.2251, 0.2251, 0.7203]], "relaxed_in": "r²SCAN", "starting_structure": "a calculated one from the Alexandria database"}, "ground_state": {"method": "r²SCAN", "program": "dft", "energy_above_hull_meV_per_atom": 27}, "notes_on_the_results": {"notes": ["By their coarse meshes of k-points, the list's energies can be several meV off.", "The lowest orders that were compared lie within 1 meV per magnetic atom of each other, so in this method the crystal would order only below about 10 K, if at all, unless other pairs of spins couple more strongly.", "The magnetic order is undecided, since the lowest states are too close to rank with confidence. One of them has opposed spins and no net moment, and the values are for another.", "No state is clearly lower than this one, of those found from five collinear starts. The list's distances and energies, per Nb, are from rougher runs with fewer k-points, on the structure relaxed from parallel spins. With the full k-points, and relaxed only where that promised a gain, the best other state lies 0.2 meV per Nb lower. That is so slight that parallel spins are shown by convention. The gap depends on the order: in r²SCAN and on the same k-points, another state, with opposed spins and no net moment, has a gap that is 0.06 eV wider. The list leaves out the state without moments, which lies at +549.", "Without a U, the gap in r²SCAN of a compound with moments on an open d shell can be several times too narrow."]}}